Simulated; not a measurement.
{"fragment": "Al(CH3)2", "formula": "AlC2H6", "face": "Pt(111)", "about": "Part of a network of reactions for the thermal atomic layer deposition of Pt on itself. The slab was cut from the crystal at rev-vdW-DF2's lattice (a = 3.954 Å), and is 6.8 Å thick, with its lowest 50% of atoms held. In rev-vdW-DF2's tests of this slab with Cl, CO and an adatom, a finer k-mesh than the energies' moved an energy of adsorption by up to 0.02 eV (1.5%), a wider cell (where the site was the same) by 0.03 eV (1.7%), and more held layers by 0.04 eV (2.7%), where the percentages are of those energies' mean size.", "method": "Plane-wave PAW DFT. rev-vdW-DF2 made the structures and vibrations, from starts that learned potentials proposed, and r²SCAN+rVV10, optB88-vdW and RPBE are single points on those structures. optB88-vdW is close kin to rev-vdW-DF2, so their agreement shows little, and RPBE has no dispersion, so it binds large fragments too weakly. A star marks what is adsorbed. Each fragment is alone in its cell on a clean face, where a film that grows is crowded and rough. Energies are electronic, with no zero-point energy unless they say so. The slab is Pt76, with its lowest 38 atoms held, in a cell of 1.29 nm² by 25 Å, with a dipole correction. Its k-mesh is 2×2 shifted for structures and 3×3 shifted for energies, which are extrapolated from a Gaussian smearing of 0.2 eV. Each energy had a search for lower electronic states. rev-vdW-DF2's also tested for a magnet, and the other methods have spin only where it found one. Free molecules and solids were relaxed in rev-vdW-DF2 too, in cells and meshes of their own, and each method has one cutoff for them and the slab. Atoms count as bonded within 1.22 times the sum of their covalent radii plus 0.1 Å, and hollows of different stacking aren't told apart. Wavenumbers are with the slab held still, so by the reduced mass the stretch of a bond to one of its atoms is too low, by up to about half where that atom is much the lighter.", "search": "The learned potential PET-MAD relaxed 112 starts, which were made by docking it at random sites. It then tried 64 changes to the lowest. Another learned potential relaxed 144 more starts. DFT relaxed 4 of the proposed structures.", "known_errors": ["Against 9 binding energies of H, O and small molecules on Ru, Rh and Ir, derived from measurements, the mean absolute error was 0.33 eV (29% of the mean size) in rev-vdW-DF2, 0.49 (43%) in r²SCAN+rVV10, 0.33 (29%) in optB88-vdW and 0.29 (25%) in RPBE. In rev-vdW-DF2, all of them were too strong. RPBE's error is mostly that of NH₃ and two alkanes, which it binds too weakly or not at all. In rev-vdW-DF2, 7 differences between them of over 0.2 eV (0.61 on average) were 25% off, and 100% had the right sign. So rev-vdW-DF2 missed our pass mark (0.2 eV and 25%, with differences under 50% off and 85% right in sign). Trends between faces are barely tested. No measured case had a halogen, a precursor or a large ligand, or was on Mo or a compound.", "In all 26 whole reactions that were checked against tabulated enthalpies (of metal halides, carbonyls and RuO₄), all four methods put the way from the gaseous precursor to the film too far uphill, by a mean 1.6 to 1.9 eV a molecule (47% to 57% of the mean size). Their spread doesn't show this error, and how it's shared among the steps is unknown.", "A random 75 early fragments were searched again, about three times as hard and from another seed. In rev-vdW-DF2 that found a state over 0.1 eV lower (3% of a mean formation energy) in 6 of them, by at most 0.8 eV. The larger ones among them had had about 50 to 65 starts on PET-MAD, where later ones have 112."], "first_starts_that_became_something_else_on_PET-MAD": {"Al(CH3)* + CH3*": 95}, "run_times": ["a search for a fragment's poses with the learned potential PET-MAD (85 atoms): 713 s on 16 vCPUs (AMD EPYC).", "relaxations with a learned potential, and not DFT (85 atoms): 32 s on one shared H100.", "rev-vdW-DF2 relaxation of a slab, 5 runs (76 to 85 atoms): 85 to 600 s each on 16 vCPUs (AMD EPYC, Intel Xeon).", "rev-vdW-DF2 single point on a slab, with a search for lower electronic states, 2 runs (76 atoms): 26 to 482 s each on 16 vCPUs (AMD EPYC).", "r²SCAN+rVV10 single point on a slab, with a search for lower electronic states (76 atoms): 201 s on 16 vCPUs (AMD EPYC).", "optB88-vdW single point on a slab, with a search for lower electronic states (76 atoms): 106 s on 16 vCPUs (AMD EPYC).", "RPBE single point on a slab, with a search for lower electronic states (76 atoms): 88 s on 16 vCPUs (Intel Xeon)."]}